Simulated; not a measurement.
{"formula": "Y3FeCo8", "space_group": "R-3m", "property": "magnetic moments under pressure", "method": {"name": "r²SCAN, from cells of slightly less and more volume with the shape and atoms relaxed, at 0 K", "program": "dft", "known_error": "In our tests of r²SCAN on three strongly magnetic metals, the net moment's fall with pressure was within 12% of the measured one in two of them, but three times too small in YFe₂, and in 29 crystals whose d ln m/d ln V was 1 or more, another meta-GGA found no magnetic order in half, and typically differed by a factor of two in the rest."}, "notes": ["The remaining notes are on the crystal's structure and ground state.", "r²SCAN puts the magnetic metals Cr, Fe and Co too low in energy beside many of their compounds, so one that has been made can seem unstable, most of all where that element is among its competing phases.", "r²SCAN can give a metal moments that are too large, or that the real one lacks, and can choose the wrong order."], "caution": "Some of these results are doubtful; see the notes after them.", "values": {"log_moment_slope_with_log_volume": 0.87, "hydrostatic_bulk_modulus_GPa": 123}, "structure": {"cell": {"a": 5.085, "c": 23.713}, "sites": [["Y", "3a", 0, 0, 0], ["Y", "6c", 0, 0, 0.142], ["Fe", "3b", 0, 0, 0.5], ["Co", "6c", 0, 0, 0.3303], ["Co", "18h", 0.1691, 0.8309, 0.2528]], "relaxed_in": "r²SCAN", "starting_structure": "a calculated one from the Open Quantum Materials Database"}, "ground_state": {"method": "r²SCAN", "program": "dft", "energy_above_hull_meV_per_atom": 60, "magnetic_order": "ferromagnetic"}, "notes_on_the_results": {"notes": ["With 2% less and more volume (steps of 0.02 in ln V), and the shape and atoms relaxed, in the same magnetic order, the pressure changes by +2.56 and −2.35 GPa, which is a bulk modulus of 123 GPa. Each 1% of volume changes a by 0.36% and c by 0.27%.", "The integral of the spin density's size, which is 1.69 μB per atom, changes by −1.77% when squeezed and by +1.72% when stretched, so d ln m/d ln V is 0.87. The net moment changes by −0.180 and +0.181 μB per formula unit.", "Its elastic constants didn't settle whether the structure is mechanically stable, and these results are for it with its symmetry kept."]}, "run_times": {"this_property": ["r²SCAN relaxation in a fixed cell, 7 runs (12 atoms, 500 k-points, spin-polarised): from 13 s (2 steps) to 67 s (4 steps) on 16 vCPUs, summing to 4.7 min."]}}